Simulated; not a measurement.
{"formula": "V2Rh9Zn", "space_group": "P4/mmm", "property": "optical response and colour of a metal", "method": {"name": "r²SCAN", "program": "dft", "known_error": "In our tests on 21 metals, its reflectance near 633 nm missed the measured one by 4 percentage points in the median, but by 19 to 28 in copper, TiN and AuAl₂, and in an earlier test by 38 in VN."}, "notes": ["The spectrum is that of independent particles, without local fields or spin–orbit coupling. The free electrons' damping isn't calculated, but taken as 0.1 eV. The transitions between bands are smeared by 0.1 eV, and their lifetimes, which would smooth peaks and dips, are left out.", "A reflectance is a flat surface's at normal incidence, and the colour is that of its mirror reflection in daylight. They and ε are means over polarisations. The film is free-standing and has that mean ε, and the sunlight is AM1.5G. The sphere is far smaller than the wavelength, and a value for a range is a mean over photon energy.", "The lowest plasmon is taken as the first energy at which ε₁ rises through zero with an ε₂ under 2, or under 5 if that zero is sharp. The strongest peak of energy loss can lie far higher. Over 8 eV ε₁ often grazes zero, so the plasmon can be many eV wide, and another zero could have counted. Its energy hasn't been tested against measurement."], "values": {"unscreened_plasma_energy_of_free_electrons_eV": 4.96, "least_unscreened_plasma_energy_over_polarisations_eV": 4.23, "polarisation_of_plasmon_and_onset": "across c", "lowest_plasmon_eV": 9.69, "interband_onset_eV": null, "reflectance_percent": {"450 nm": 74, "550 nm": 77, "633 nm": 76, "650 nm": 75}, "permittivity_at_633_nm": {"ε1": -25, "ε2": 58}, "interband_ε2": {"0.5 eV": 84, "0.75 eV": 79, "1 eV": 78, "1.25 eV": 78, "1.5 eV": 68, "2 eV": 55, "3 eV": 20, "5 eV": 5.8}, "plasmonic_quality_−ε1/ε2_at_633_nm": 0.42, "colour_CIELAB": {"L*": 90, "a*": -1, "b*": 2, "C*": 2}, "sunlight_absorbed_by_an_opaque_piece_percent": 26, "daylight_through_a_10_nm_film_percent": 7, "width_of_hyperbolic_range_eV": 0.0, "absorption_of_a_small_sphere_in_water_um2_per_um3": {"400 to 700 nm": 6.4, "700 to 1350 nm": 2.0}, "mean_interband_ε2_from_800_to_2500_nm": 77}, "structure": {"cell": {"a": 3.78, "c": 11.358}, "sites": [["V", "2g", 0, 0, 0.328], ["Rh", "1c", 0.5, 0.5, 0], ["Rh", "2e", 0, 0.5, 0.5], ["Rh", "2h", 0.5, 0.5, 0.3364], ["Rh", "4i", 0, 0.5, 0.173], ["Zn", "1a", 0, 0, 0]], "relaxed_in": "r²SCAN", "starting_structure": "a calculated one from the Alexandria database"}, "ground_state": {"method": "r²SCAN", "program": "dft", "energy_above_hull_meV_per_atom": 15, "magnetic_order": "none"}, "notes_on_the_results": {"notes": ["The free electrons' plasma energy is 4.96 eV (5.3 across c and 4.2 along c). The plasmon is given for light polarised across c, where the crystal conducts best. That polarisation's ε₁ first rises through zero at 0.70 eV, but with an ε₂ of 81 that is too damped to count as a plasmon. The lowest zero that is sharp, or has little loss, is the plasmon at 9.69 eV.", "For light polarised across c, the ε₂ of the transitions between bands is already over 1 at 0.3 eV, the lowest energy that is looked at, so no onset is given. A clear window, in which it stays under 1 just above the plasmon, is looked for only where the plasmon lies under 5 eV.", "The absorption of a small sphere of it in water has no strong, clear peak between 0.5 and 5 eV, but rises to 76 μm² per μm³ by 5 eV. The sphere's plasmon needs ε₁ near −3.5 and a small ε₂.", "From 1.50 eV to 1.62 eV, ε₁ is negative for one polarisation and positive for another. But to count as hyperbolic it has to be larger in size than ε₂ in both, and no such range is 0.05 eV wide. Within that stretch it comes nearest at 1.56 eV, where ε is −9.2 + 71i across c and 0.62 + 64i along c."]}, "run_times": {"this_property": ["r²SCAN single point with independent-particle optics (12 atoms, 384 k-points, 192-point k-mesh for the optics, 205 bands, k·p interpolation between the k-points): 1.8 min on 4 vCPUs (AMD EPYC)."]}}